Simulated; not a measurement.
{"property": "core-level binding energies and their shifts (XPS)", "surface": "amorphous HfO₂ with 6.7 OH per nm²", "species": "H2S (hydrogen sulfide), adsorbed whole. Its S is bonded to 1 Hf of the surface.", "structure_from": "r²SCAN+rVV10 in our DFT code relaxed it, after a search with a learned potential. It's the lowest structure found in which the adsorbate stays whole, and its reactions, which may lead lower, weren't searched for. In that functional it lies at -0.63 eV from the clean slab and the free adsorbate.", "series": ["Core levels after adsorption of the hydrides of Si, P, S and Cl on amorphous HfO₂ with 6.7 OH per nm², changing the element", "Core levels after adsorption of the hydrides of group 16 on amorphous HfO₂ with 6.7 OH per nm², changing the element", "Core levels after adsorption of H2S and the thiols, RSH, on amorphous HfO₂ with 6.7 OH per nm², changing the group R", "Core levels after adsorption of H2S on hydroxylated amorphous oxides, changing the oxide", "Core levels after adsorption of H2S on hydroxylated HfO₂, changing its form and face", "Core levels after adsorption of H2S on amorphous HfO₂, changing how the surface is ended"], "slab": "The slab was cut from a glass that the learned potential PET-MAD-S 1.6 quenched from the melt, and that r²SCAN+rVV10 relaxed to zero stress. Its lower part is held, and carries three split water molecules. That potential placed the water, and annealed the slab, and r²SCAN+rVV10 then chose among several forms. Here its cell has 63 O, 28 Hf, 16 H and S in all, on 1.19 nm², which makes 0.84 of the added species per nm². This is one patch of 1.2 nm² of one glass, whose sites differ from each other and from other patches'.", "definition": "A binding energy is the energy that takes one electron out of that atom's core shell, with the other electrons relaxed and the nuclei held, as in the main line of an X-ray photoelectron spectrum (XPS). It counts from the clean face's vacuum level, with the substrate's own lines held where they are on the clean face, as spectra are aligned in practice. A measured spectrum counts from the sample's Fermi level, and so lies several eV lower, so it's the distances between the lines here, the substrate's included, that compare with one. A shift is this line less the other, so that a positive one is a higher binding energy. Its initial-state part is the change in the depth of the shell's Kohn–Sham level without a hole, and its final-state part is the rest, which is negative where the hole is better screened. Satellites, multiplets and vibrations are left out.", "method": "Plane-wave PAW DFT in VASP 6.6.1, in r²SCAN, HSE06 and PBEsol, all on that one structure, with a cutoff of 450 eV, real-space projectors, Gaussian smearing of 0.05 eV, the Γ point, and the Coulomb kernel cut off across the vacuum. The PAW files are O, Hf_sv_GW, H and S_GW. Each energy is the difference of two self-consistent total energies, with and without the hole (ΔSCF). The hole is spherical and has no spin, and the rest of the core is frozen. The runs have no spin. The electron leaves the slab. Our own classical correction turns the thin slab, with a hole in every cell, into a thick solid with one hole. It treats the hole as a charge in a layered dielectric (after Komsa and Pasquarello, Phys. Rev. Lett. 110, 095505, 2013), whose permittivity is the slab's own answer to a field in r²SCAN. With a hole the bands' fillings are held, with few or no empty bands, so VASP's warnings of too few bands and of their order are expected. The energy is minimised until a step gains under 3 meV, or for at most 16 steps (twice, if those still gain over 30), in PBEsol from the ground state's orbitals, and then in each other functional from the last one's. That aims at the state which grows out of the ground state, though where the hole pulls an empty level down, electrons can drift into it. Charges are Bader's, from critic2, and count the hole's own. They're only a rough guide to a shift, since a hole makes its atom's basin swell, and the border between two atoms of one element moves easily. So a species' gain of Bader electrons overstates what the hole draws from the slab, most of all where its atom is bonded to the surface. A bond here is a distance within about 0.4 Å of the sum of two covalent radii.", "scale": "The calculation gives only differences, so each functional is made to match one measured line of each element, which no shift depends on: S 2p3/2 at 170.2 eV in H2S gas (as given by Jolly, 1980); Hf 4f7/2 at 14.2 eV from the Fermi level in hafnium (as given by the X-Ray Data Booklet), with HSE06 made to match r²SCAN on HfCl4 gas instead; O 1s at 539.9 eV in H2O gas (as given by Ozaki et al., 2016). ", "known_errors": "Our lab check was on OH, water and small molecules on oxides, half of them on TiO₂. r²SCAN missed 14 measured shifts between two lines of one element in one sample by 0.30 eV on average, or 11% of their mean size (HSE06 by 0.31 eV and PBEsol by 0.29 eV), and by 1.1 at most, and had the right sign in 14 of the 14 of 0.2 eV or more. It missed 4 distances between lines of unlike elements by 0.34 eV on average, or 0.16% (HSE06 by 0.26 eV and PBEsol by 0.53 eV), and by 0.5 at most. That met our own marks. It had no case like this one, with such a species on this sort of substrate, so these values' errors may be larger. A transition metal's own line in a compound is less sure: r²SCAN missed 6 measured shifts of Ti, Cr, Fe and Co between gases by 0.45 eV on average, or 18% (HSE06 by 0.30 eV). The scale of Hf is set in a metallic crystal, and carries over to other materials less well. On such scales r²SCAN's binding energies of gases were off from measurements by -0.1 to +0.1 eV for Sn, -1.2 to -0.3 eV for Ti, -1.1 to -0.3 eV for Cr, +0.3 to +0.4 eV for Fe and +0.2 to +0.9 eV for Co (at most 0.3%), and no other element was tested. A distance between such a line and another element's has that error too, and shifts between like compounds should be surer. On the molecules by which we chose the PAW files, r²SCAN's shifts differed on average from those of all-electron PySCF, whose whole core relaxes, by 0.29 eV for S (6%; 6 molecules; 0.05 eV in the final-state part alone), 0.04 eV for Hf (2%; 3 molecules; 0.25 eV in the final-state part alone) and 0.03 eV for O (2%; 8 molecules; 0.05 eV in the final-state part alone). In tests on a few insulators and semiconductors, a line moved by 0.03 eV on average and 0.16 at most with the holes twice as far apart, at the same coverage (21 holes, in PBEsol); by 0.03 eV on average and 0.10 at most with a thicker slab (9 holes, in PBEsol); by 0.01 eV on average and 0.08 at most with a finer k-mesh (15 holes, in PBEsol); by 0.03 eV on average and 0.13 at most with a cutoff of 600 eV and exact projectors (9 holes, in r²SCAN). Between our thin slabs of one compound, the distance of the substrate's own lines from each other varies by up to about 0.4 eV (0.7 in SrTiO₃). No shift of a surface species from a free molecule was checked against measurements, and such a one also has the error of the face's vacuum level. The lines are for this coverage, and include the field of the species in the other cells. In three PBEsol tests outside metals, a quarter of the coverage moved a line by 0.14 to 0.37 eV, or 14 to 27% of the species' change to the vacuum level. A line also depends on its structure: bonds 0.02 Å shorter moved one molecule's Hf 4f by 0.22 eV.", "substrate": {"about": "Its own lines are of a hole on one atom near the clean slab's middle, which is only 6 Å under its outermost atoms, moved by their initial-state shifts to the mean of that element's atoms there.", "binding_energy_eV": {"Hf 4f7/2": {"r²SCAN": 20.53, "HSE06": 20.5, "PBEsol": 20.19}, "O 1s": {"r²SCAN": 534.35, "HSE06": 534.35, "PBEsol": 534.51}}, "standard_deviation_of_those_atoms'_levels_in_r²SCAN_eV": {"Hf": 0.2, "O": 0.3}, "electronic_permittivity_in_the_slab's_middle_in_r²SCAN": 4.4, "change_of_the_vacuum_level_from_the_clean_face's_in_r²SCAN_eV": 0.01}, "lines": [{"line": "S 2p3/2", "atom": "S1", "which_is": "S in H2S, bonded to 2 H, and to Hf of the surface", "atoms_like_it_with_itself": 1, "bond_lengths_ang": {"H": [1.35, 1.35], "surface Hf": [3.04]}, "height_over_the_clean_face's_outermost_heavy_atom_ang": -1.1, "binding_energy_eV": {"r²SCAN": 168.8, "HSE06": 168.86, "PBEsol": 168.66}, "shifts": [{"from": "free H2S's S bonded to 2 H", "eV": {"r²SCAN": -1.4, "HSE06": -1.34, "PBEsol": -1.54}, "initial-state_part_in_r²SCAN_eV": 0.42, "final-state_part_in_r²SCAN_eV": -1.82}], "in_r²SCAN": {"bader_charge_without_and_with_the_hole_e": [-0.04, -0.08], "species'_gain_of_bader_electrons_with_the_hole": 0.19, "correction_for_the_hole's_images_already_included_eV": 2.6}}, {"line": "Hf 4f7/2", "atom": "Hf2", "which_is": "surface Hf bonded to 6 O, and to S of the species", "atoms_like_it_with_itself": 1, "bond_lengths_ang": {"O": [1.99, 2.06, 2.07, 2.11, 2.21, 2.26], "species S": [3.04]}, "height_over_the_clean_face's_outermost_heavy_atom_ang": -3.3, "binding_energy_eV": {"r²SCAN": 20.78, "HSE06": 20.76, "PBEsol": 20.41}, "shifts": [{"from": "the substrate's own line", "eV": {"r²SCAN": 0.25, "HSE06": 0.27, "PBEsol": 0.23}, "initial-state_part_in_r²SCAN_eV": 0.18, "final-state_part_in_r²SCAN_eV": 0.07}], "in_r²SCAN": {"bader_charge_without_and_with_the_hole_e": [2.6, 2.73], "correction_for_the_hole's_images_already_included_eV": 2.35}}], "agreement_of_the_functionals": {"shifts_whose_sign_they_agree_on": 2, "shifts_whose_sign_they_disagree_on": 0, "their_mean_span": "0.12 eV, or 15% of the shifts' mean size"}, "clean_face's_top_atoms'_binding_energies_in_r²SCAN_eV": ["Hf bonded to 6 O, 3.3 Å deep: 20.79", "Hf bonded to 7 O, 3.3 Å deep: 20.74"], "structure": {"about": "In Å, with z along the outward normal. The atoms with lines are numbered, and the rest of the species and the slab's nearest atoms follow.", "cell_ang": [[11.045, 0.0, 0.0], [-0.301, 10.819, 0.0], [0.0, 0.0, 23.0]], "atoms": ["S1 0.00 0.00 0.00", "Hf2 -0.75 -1.91 -2.24", "H 1.34 0.02 -0.11", "H -0.16 1.05 -0.84", "O -1.69 -2.43 -3.91", "O 0.17 -0.36 -3.24", "O 1.26 -2.37 -2.06", "O -2.23 -2.25 -0.78", "O -2.13 -0.19 -2.34", "O -0.43 -4.13 -2.59", "O -0.39 2.58 -2.59", "H -2.33 -3.19 -0.53", "Hf -1.20 1.05 -3.84", "Hf 2.11 -1.01 -3.46", "Hf 1.55 3.08 -2.86", "Hf -1.00 -4.18 -4.68", "Hf -3.76 -0.76 -1.36", "O 2.29 1.08 -3.20", "H 4.05 2.11 0.19", "Hf 1.77 -4.30 -2.69", "O -2.79 3.23 -1.59", "H -3.27 0.72 1.06", "O 3.92 -0.84 -2.36", "O 1.30 -1.91 -5.20", "O -1.84 -0.26 -5.24", "O -4.28 -1.90 -2.92"]}, "run_times": ["the ground state of a slab in VASP, in PBEsol and then r²SCAN and then HSE06, with its answer to a field (108 atoms): 1,537 s on 16 vCPUs (AMD EPYC).", "a core hole of a slab in VASP, in PBEsol and then r²SCAN and then HSE06, 2 runs (108 atoms): 1,095 to 1,143 s each on 16 vCPUs (AMD EPYC)."]}